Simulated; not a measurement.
{"formula": "La2NiGe2", "space_group": "C2/m", "property": "electric field gradients and quadrupole couplings", "method": {"name": "r²SCAN", "program": "our DFT code", "known_error": "In our tests on 74 crystals, 83 quadrupole couplings of various elements lay typically 10% from the measured ones, and within 25% four times in five, though small ones can be far off."}, "notes": ["The gradients are for atoms at rest. Vzz is the tensor's principal value of largest size. A coupling is the size of eQVzz/h, for the isotope's tabulated quadrupole moment Q (Stone, IAEA, INDC(NDS)-0833, 2021). A site's number counts its element's sites in the structure's order.", "The gradient at Ni is less sure than the known error says. In our repeats of gradients over 0.3 × 10²¹ V/m² that passed our other checks, our DFT code's and VASP's sizes differed by over a quarter at 17 of 48 sites of Ni and 12 of 44 of Ir, against 4% of all others."], "caution": "Some of these results are doubtful; see the notes after them.", "structure": {"cell": {"a": 11.19, "b": 4.272, "c": 11.079, "beta": 117.86}, "sites": [["La", "4i", 0.103, 0, 0.3968], ["La", "4i", 0.2924, 0, 0.8589], ["Ni", "4i", 0.4532, 0, 0.1948], ["Ge", "4i", 0.0425, 0, 0.9112], ["Ge", "4i", 0.3901, 0, 0.3813]], "relaxed_in": "r²SCAN", "starting_structure": "a calculated one from the Alexandria database"}, "values": {"sites": {"La1": {"Vzz_1e21_V_per_m2": -10.2, "asymmetry": 0.1, "Vzz_axis": "along c", "isotope": "139La", "quadrupole_coupling_size_MHz": 50.9, "highest_NQR_line_MHz": 10.9}, "La2": {"Vzz_1e21_V_per_m2": -5.48, "asymmetry": 0.2, "Vzz_axis": "at 20° to its shortest bond (to Ge)", "isotope": "139La", "quadrupole_coupling_size_MHz": 27.3, "highest_NQR_line_MHz": 5.83}, "Ni": {"Vzz_1e21_V_per_m2": 6.46, "asymmetry": 0.11, "isotope": "61Ni", "quadrupole_coupling_size_MHz": 25.3, "highest_NQR_line_MHz": 12.7}, "Ge1": {"Vzz_1e21_V_per_m2": 8.21, "asymmetry": 0.07, "isotope": "73Ge", "quadrupole_coupling_size_MHz": 38.9, "highest_NQR_line_MHz": 6.48}, "Ge2": {"Vzz_1e21_V_per_m2": 11.0, "asymmetry": 0.18, "isotope": "73Ge", "quadrupole_coupling_size_MHz": 52.0, "highest_NQR_line_MHz": 8.65}}}, "ground_state": {"method": "r²SCAN", "program": "our DFT code", "energy_above_hull_meV_per_atom": 23, "magnetic_order": "none"}, "notes_on_the_results": {"notes": ["At Ni, Ge1 and Ge2, a coarser mesh of k-points may change the gradient by up to a quarter, or by 0.04 × 10²¹ V/m² where it is small."]}, "run_times": {"this_property": ["Our DFT code, r²SCAN single point with electric field gradients, 2 runs (10 atoms): 53 s (960 k-points) and 89 s (1,800 k-points) on 16 vCPUs (Intel Xeon)."]}}